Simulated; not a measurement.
{"subject": "Diffusion of Be along the coincidence interface of Ir(111) with Ti-terminated TiN(111)", "series": ["Solutes and the host's own atoms diffusing along the coincidence interface of Ir(111) with Ti-terminated TiN(111), in which the moving element changes", "Diffusion of Be along interfaces of Ir (fcc), in which the liner or cap changes"], "method": "Plane-wave PAW r²SCAN, at a cutoff of 570 eV, with no spin–orbit coupling, zero-point energy, tunnelling or entropy. The periodic cell has 187 sites and one defect, 10.9 Å from its images. Its size is fixed, as are the atoms at its second interface, 13.4 Å away through the Ir and 9.4 Å on the other side. The perfect crystal's cell has 108 sites, and meshes that are about as dense. A learned potential proposed the defect's forms and the hops between them, some of several atoms at once, from 4.5 Å into the Ir, where heights are negative, to 1.0 Å beyond the interface. The guest wasn't tried on the sites of the TiN or inside that, where it may lie lower. An optimiser of ours then relaxed on r²SCAN's forces the forms that might be lowest, and the forms and saddles of the lowest routes, aiming at 0.03 eV/Å, on 4 k-points and with a Gaussian smearing of 0.25 eV. Those runs had no spin. It passed by those of the host's hops that the potential, corrected by the case's DFT results, put about 0.3 eV or more under their route's top. Hops in which atoms pass from site to site in a ring round the cell were left out. Each relaxed hop was traced from end to end, in steps that move no atom by more than about 1 Å, so a short one may have no points but its ends and its top. No frequencies were calculated. Each energy is a single point on 25 k-points, with a search for lower electronic states, extrapolated from a smearing of 0.15 eV. There the program solves a few k-points and interpolates to the rest, and the search's trials take a coarser mesh. The other methods are such single points on r²SCAN's deciding structures, on 25 k-points, scaled to their own volume of Ir: PBEsol (480 eV, lengths × 0.9959) and RPBE (480 eV, lengths × 1.011). Lengths, charges and moments are r²SCAN's. A route is a chain of hops that carries Be on without end, at least partly along the named direction, and its migration barrier is its highest point over that defect's lowest form. A guest and its vacancy or extra atom travel together, within about half the cell's width, so routes on which they part are left out. Each activation energy counts from the lowest state in its own cell, so where the interface binds the mover it can have a higher one than the crystal and still carry more. An activation energy adds the cost of forming that defect from the lowest state of Be in the same cell, with the host's atoms taken from or given to the perfect crystal.", "known_errors": "In random cases without a gap, a second search, twice as hard and on another potential, changed the easiest direction's value by 0.03 eV on average (2% of the mean value), and by over 0.1 eV in 4 of 32, and the other direction's by 0.02 eV on average (1% of the mean value), and by over 0.1 eV in 3 of 32. In tests, mostly of metals' grain boundaries, a new search in a cell of about twice the area changed the easiest direction's value by 0.15 eV on average (8% of the mean value), and by over 0.1 eV in 7 of 12, and the other direction's by 0.13 eV on average (6% of the mean value), and by over 0.1 eV in 3 of 11. One ordered boundary or interface at 0 K isn't a real one, which is more disordered and has many routes.", "lab_check": "This sort missed its lab check, of activation energies along wires' interfaces. Differences between liners or caps were off by 0.39 eV, or 128% of their measured size. Real liners and caps are often amorphous, and ours are crystals.", "clean_interface": {"method": "r²SCAN", "surface_cells_of_wire_and_partner": [16, 13], "angle_between_their_shortest_lattice_vectors_deg": 13.9, "wire_strain_percent": 0, "partner_principal_strains_percent": [0.8, 0.8], "wire_thickness_A": 13.4, "partner_thickness_A": 9.4, "wire_atoms_in_a_full_layer": 16, "wire_atoms_added_at_the_interface": 0, "wires_outer_layers": [{"atoms": 16, "spacing_from_the_partners_first_layer_A": 2.2}], "pairs_across_the_interface": {"Ir-N": {"shortest_A": 3.36}, "Ir-Ti": {"shortest_A": 2.41, "within_3.61_A": {"pairs_per_nm2": 46.9, "mean_A": 2.88}}}, "work_of_separation_J_m2": 5.85, "work_of_parting_one_layer_within_the_wire_J_m2": 3.65, "found_by": "learned potentials' searches over translations and the number of the wire's atoms, with the lowest forms relaxed in r²SCAN. The orientation and termination were chosen, and the interface was kept sharp."}, "doubts": ["Some of these results are doubtful; see the notes after them."], "in_the_perfect_crystal": [{"defect": "Be on a site", "searched": {"PET-MAD": {"starts": 5, "forms": 1}, "r²SCAN": {"forms": 1}}, "forms": [{"form": "A", "Be": {"neighbours_A": {"Ir": [2.68, 2.68, 2.68, 2.68, 2.69, 2.69, 2.69, 2.69, 2.69, 2.69, 2.69, 2.69]}, "next_atom_beyond_those_A": 3.82, "Voronoi_volume_A3": 13.7, "from_the_nearest_Ir_site_A": 0.0, "Bader_charge_e": 1.63}, "over_the_lowest_form_eV": {"r²SCAN": 0.0}}], "lowest_form_over_the_lowest_state_of_Be_here_eV": {"r²SCAN": 0.0, "PBEsol": 0.0, "RPBE": 0.0}}, {"defect": "Be in place of Ir, with one Ir vacancy", "searched": {"PET-MAD": {"starts": 20, "forms": 6, "paths": 10}, "r²SCAN": {"forms": 4, "paths": 2}}, "forms": [{"form": "A", "Be": {"neighbours_A": {"Ir": [2.58, 2.62, 2.62, 2.62, 2.62, 2.69, 2.69, 2.76, 2.76, 2.76, 2.76, 2.86]}, "next_atom_beyond_those_A": 3.72, "Voronoi_volume_A3": 13.8, "from_the_nearest_Ir_site_A": 0.15, "Bader_charge_e": 1.63}, "emptiest_Ir_site_before_it_was_emptied": {"neighbours_A": {"Ir": [2.72, 2.72, 2.72, 2.72, 2.72, 2.72, 2.72, 2.72, 2.72, 2.72, 2.72, 2.72]}, "next_atom_beyond_those_A": 3.84, "Voronoi_volume_A3": 14.2}, "nearest_atom_to_that_site_now_A": 2.68, "Be_to_that_A": 5.29, "over_the_lowest_form_eV": {"r²SCAN": 0.0}}, {"form": "B", "Be": {"neighbours_A": {"Ir": [2.66, 2.66, 2.66, 2.67, 2.67, 2.69, 2.69, 2.69, 2.69, 2.71, 2.74, 2.74]}, "next_atom_beyond_those_A": 3.81, "Voronoi_volume_A3": 13.7, "from_the_nearest_Ir_site_A": 0.03, "Bader_charge_e": 1.63}, "emptiest_Ir_site_before_it_was_emptied": {"neighbours_A": {"Ir": [2.72, 2.72, 2.72, 2.72, 2.72, 2.72, 2.72, 2.72, 2.72, 2.72, 2.72, 2.72]}, "next_atom_beyond_those_A": 3.84, "Voronoi_volume_A3": 14.2}, "nearest_atom_to_that_site_now_A": 2.67, "Be_to_that_A": 4.74, "over_the_lowest_form_eV": {"r²SCAN": 0.06}}, {"form": "C", "Be": {"neighbours_A": {"Ir": [2.65, 2.66, 2.66, 2.66, 2.66, 2.66, 2.71, 2.71, 2.71, 2.71, 2.73]}, "next_atom_beyond_those_A": 3.76, "Voronoi_volume_A3": 14.8, "from_the_nearest_Ir_site_A": 0.05, "Bader_charge_e": 1.61}, "emptiest_Ir_site_before_it_was_emptied": {"neighbours_A": {"Ir": [2.72, 2.72, 2.72, 2.72, 2.72, 2.72, 2.72, 2.72, 2.72, 2.72, 2.72, 2.72]}, "next_atom_beyond_those_A": 3.84, "Voronoi_volume_A3": 14.2}, "nearest_atom_to_that_site_now_A": 2.66, "Be_to_that_A": 2.67, "over_the_lowest_form_eV": {"r²SCAN": 0.21}}], "lowest_form_over_the_lowest_state_of_Be_here_eV": {"r²SCAN": 1.66, "PBEsol": 1.91, "RPBE": 1.57}, "main_hops": [{"hop": 1, "between_forms": ["C", "C"], "atoms_that_move_A": [["Be", 2.63]], "Be_at_the_top": {"neighbours_A": {"Ir": [2.33, 2.33, 2.33, 2.33]}, "next_atom_beyond_those_A": 2.98, "Voronoi_volume_A3": 16.7, "Bader_charge_e": 1.64}, "top_over_its_two_ends_eV": {"r²SCAN": [0.07, 0.07]}, "top_over_the_lowest_form_eV": {"r²SCAN": 0.28}}, {"hop": 2, "between_forms": ["C", "C"], "atoms_that_move_A": [["Ir", 2.63]], "Ir_at_the_top": {"neighbours_A": {"Be": [2.24], "Ir": [2.44, 2.54, 2.65, 2.65, 2.85]}, "next_atom_beyond_those_A": 3.15, "Voronoi_volume_A3": 17.5, "Bader_charge_e": -0.36}, "top_over_its_two_ends_eV": {"r²SCAN": [1.64, 1.64]}, "top_over_the_lowest_form_eV": {"r²SCAN": 1.85}}], "lowest_route_in_any_direction": {"hops_in_a_repeat": 4, "repeat_A": 2.72, "highest_hop": 2, "migration_barrier_eV": {"r²SCAN": 1.85, "PBEsol": 1.95, "RPBE": 1.72}}}, {"defect": "Be as an interstitial, or on a site beside an interstitial Ir atom", "not_calculated": "The learned potential put this defect's forms, and any routes that it found, over 1 eV above another's."}], "at_the_interface": [{"defect": "Be on a site", "searched": {"PET-MAD": {"starts": 28, "forms": 12}, "r²SCAN": {"forms": 5}}, "forms": [{"form": "A", "Be": {"height_A": -3.55, "neighbours_A": {"Ir": [2.53, 2.53, 2.54, 2.7, 2.7, 2.7, 2.72, 2.73, 2.74, 2.75, 2.76, 2.76]}, "next_atom_beyond_those_A": 3.73, "Voronoi_volume_A3": 13.5, "from_the_nearest_Ir_site_A": 0.13, "Bader_charge_e": 1.62}, "over_the_lowest_form_eV": {"r²SCAN": 0.0}}, {"form": "B", "Be": {"height_A": -3.49, "neighbours_A": {"Ir": [2.51, 2.61, 2.62, 2.63, 2.64, 2.66, 2.73, 2.74, 2.76, 2.8, 2.81, 2.89]}, "next_atom_beyond_those_A": 3.7, "Voronoi_volume_A3": 13.8, "from_the_nearest_Ir_site_A": 0.12, "Bader_charge_e": 1.61}, "over_the_lowest_form_eV": {"r²SCAN": 0.08}}], "lowest_form_over_the_lowest_state_of_Be_here_eV": {"r²SCAN": 0.0, "PBEsol": 0.0, "RPBE": 0.0}}, {"defect": "Be in place of Ir, with one Ir vacancy", "searched": {"PET-MAD": {"starts": 292, "forms": 280, "paths": 521}, "r²SCAN": {"forms": 20, "paths": 9, "further_tops_looked_at": 5}}, "forms": [{"form": "A", "Be": {"height_A": -3.49, "neighbours_A": {"Ir": [2.51, 2.58, 2.62, 2.63, 2.65, 2.69, 2.73, 2.74, 2.75, 2.78, 2.83, 2.91]}, "next_atom_beyond_those_A": 3.7, "Voronoi_volume_A3": 13.8, "from_the_nearest_Ir_site_A": 0.11, "Bader_charge_e": 1.6}, "emptiest_Ir_site_before_it_was_emptied": {"height_A": -1.22, "neighbours_A": {"Ti": [2.41], "Ir": [2.67, 2.67, 2.67, 2.69, 2.69, 2.7, 2.72, 2.73, 2.74]}, "next_atom_beyond_those_A": 3.47, "Voronoi_volume_A3": 14.5}, "nearest_atom_to_that_site_now_A": 2.16, "Be_to_that_A": 4.73, "over_the_lowest_form_eV": {"r²SCAN": 0.0}}, {"form": "B", "Be": {"height_A": -3.45, "neighbours_A": {"Ir": [2.51, 2.56, 2.58, 2.59, 2.62, 2.67, 2.68, 2.73, 2.81, 2.81, 2.87]}, "next_atom_beyond_those_A": 3.68, "Voronoi_volume_A3": 14.3, "from_the_nearest_Ir_site_A": 0.16, "Bader_charge_e": 1.59}, "emptiest_Ir_site_before_it_was_emptied": {"height_A": -3.42, "neighbours_A": {"Ir": [2.68, 2.68, 2.68, 2.69, 2.69, 2.69, 2.72, 2.72, 2.72, 2.74, 2.74, 2.74]}, "next_atom_beyond_those_A": 3.82, "Voronoi_volume_A3": 14.0}, "nearest_atom_to_that_site_now_A": 2.48, "Be_to_that_A": 2.88, "over_the_lowest_form_eV": {"r²SCAN": 0.06}}, {"form": "C", "Be": {"height_A": -3.47, "neighbours_A": {"Ir": [2.55, 2.58, 2.62, 2.66, 2.68, 2.73, 2.74, 2.75, 2.76, 2.76, 2.77, 2.8]}, "next_atom_beyond_those_A": 3.7, "Voronoi_volume_A3": 13.9, "from_the_nearest_Ir_site_A": 0.11, "Bader_charge_e": 1.6}, "emptiest_Ir_site_before_it_was_emptied": {"height_A": -1.22, "neighbours_A": {"Ti": [2.41], "Ir": [2.67, 2.67, 2.67, 2.69, 2.69, 2.7, 2.72, 2.73, 2.74]}, "next_atom_beyond_those_A": 3.47, "Voronoi_volume_A3": 14.5}, "nearest_atom_to_that_site_now_A": 2.15, "Be_to_that_A": 4.75, "over_the_lowest_form_eV": {"r²SCAN": 0.07}}, {"form": "D", "Be": {"height_A": -3.51, "neighbours_A": {"Ir": [2.52, 2.53, 2.62, 2.62, 2.63, 2.63, 2.68, 2.78, 2.8, 2.89, 2.92]}, "next_atom_beyond_those_A": 3.63, "Voronoi_volume_A3": 14.8, "from_the_nearest_Ir_site_A": 0.16, "Bader_charge_e": 1.59}, "emptiest_Ir_site_before_it_was_emptied": {"height_A": -3.35, "neighbours_A": {"Ir": [2.69, 2.7, 2.7, 2.71, 2.71, 2.72, 2.73, 2.73, 2.74, 2.76, 2.79, 2.81]}, "next_atom_beyond_those_A": 3.8, "Voronoi_volume_A3": 14.4}, "nearest_atom_to_that_site_now_A": 2.61, "Be_to_that_A": 2.74, "over_the_lowest_form_eV": {"r²SCAN": 0.55}}, {"form": "E", "Be": {"height_A": -3.44, "neighbours_A": {"Ir": [2.59, 2.59, 2.62, 2.64, 2.65, 2.67, 2.7, 2.74, 2.78, 2.82, 2.83]}, "next_atom_beyond_those_A": 3.72, "Voronoi_volume_A3": 14.8, "from_the_nearest_Ir_site_A": 0.14, "Bader_charge_e": 1.58}, "emptiest_Ir_site_before_it_was_emptied": {"height_A": -3.36, "neighbours_A": {"Ir": [2.69, 2.7, 2.7, 2.7, 2.7, 2.72, 2.72, 2.73, 2.74, 2.75, 2.79, 2.8]}, "next_atom_beyond_those_A": 3.83, "Voronoi_volume_A3": 14.3}, "nearest_atom_to_that_site_now_A": 2.63, "Be_to_that_A": 2.84, "over_the_lowest_form_eV": {"r²SCAN": 0.61}}, {"form": "F", "Be": {"height_A": -3.44, "neighbours_A": {"Ir": [2.55, 2.57, 2.61, 2.62, 2.65, 2.71, 2.72, 2.78, 2.78, 2.78, 2.84]}, "next_atom_beyond_those_A": 3.72, "Voronoi_volume_A3": 14.8, "from_the_nearest_Ir_site_A": 0.12, "Bader_charge_e": 1.58}, "emptiest_Ir_site_before_it_was_emptied": {"height_A": -3.35, "neighbours_A": {"Ir": [2.69, 2.7, 2.7, 2.71, 2.71, 2.72, 2.73, 2.73, 2.74, 2.76, 2.79, 2.81]}, "next_atom_beyond_those_A": 3.8, "Voronoi_volume_A3": 14.4}, "nearest_atom_to_that_site_now_A": 2.6, "Be_to_that_A": 2.81, "over_the_lowest_form_eV": {"r²SCAN": 0.65}}, {"form": "G", "Be": {"height_A": -3.47, "neighbours_A": {"Ir": [2.52, 2.6, 2.61, 2.62, 2.62, 2.63, 2.72, 2.76, 2.76, 2.8, 2.86]}, "next_atom_beyond_those_A": 3.71, "Voronoi_volume_A3": 14.5, "from_the_nearest_Ir_site_A": 0.13, "Bader_charge_e": 1.59}, "emptiest_Ir_site_before_it_was_emptied": {"height_A": -1.08, "neighbours_A": {"Ti": [2.52, 2.81], "Ir": [2.66, 2.71, 2.72, 2.74, 2.76, 2.76, 2.77, 2.78, 2.8]}, "next_atom_beyond_those_A": 3.22, "Voronoi_volume_A3": 14.8}, "nearest_atom_to_that_site_now_A": 2.4, "Be_to_that_A": 2.8, "over_the_lowest_form_eV": {"r²SCAN": 0.85}}], "lowest_form_over_the_lowest_state_of_Be_here_eV": {"r²SCAN": 1.33, "PBEsol": 1.47, "RPBE": 1.25}, "main_hops": [{"hop": 1, "between_forms": ["E", "F"], "atoms_that_move_A": [["Be", 2.92]], "Be_at_the_top": {"height_A": -3.41, "neighbours_A": {"Ir": [2.34, 2.36, 2.4, 2.43]}, "next_atom_beyond_those_A": 2.74, "Voronoi_volume_A3": 16.7, "Bader_charge_e": 1.63}, "top_over_its_two_ends_eV": {"r²SCAN": [0.19, 0.15]}, "top_over_the_lowest_form_eV": {"r²SCAN": 0.8}}, {"hop": 2, "between_forms": ["F", "one that isn't listed"], "atoms_that_move_A": [["Ir", 2.65]], "Ir_at_the_top": {"height_A": -3.18, "neighbours_A": {"Be": [2.26], "Ir": [2.44, 2.6, 2.64, 2.71, 2.9]}, "next_atom_beyond_those_A": 3.19, "Voronoi_volume_A3": 18.0, "Bader_charge_e": -0.4}, "top_over_the_lowest_form_eV": {"r²SCAN": 2.17}}, {"hop": 3, "between_forms": ["one that isn't listed", "one that isn't listed"], "atoms_that_move_A": [["Ir", 2.72]], "Ir_at_the_top": {"height_A": -3.42, "neighbours_A": {"Be": [2.23], "Ir": [2.53, 2.57, 2.67, 2.69, 2.9]}, "next_atom_beyond_those_A": 3.17, "Voronoi_volume_A3": 18.1, "Bader_charge_e": -0.41}, "top_over_the_lowest_form_eV": {"r²SCAN": 2.18}}, {"hop": 4, "between_forms": ["one that isn't listed", "E"], "atoms_that_move_A": [["Ir", 2.7]], "Ir_at_the_top": {"height_A": -3.18, "neighbours_A": {"Be": [2.24], "Ir": [2.43, 2.62, 2.65, 2.66]}, "next_atom_beyond_those_A": 2.93, "Voronoi_volume_A3": 17.9, "Bader_charge_e": -0.4}, "top_over_the_lowest_form_eV": {"r²SCAN": 2.19}}, {"hop": 5, "between_forms": ["G", "D"], "atoms_that_move_A": [["Ir", 2.58]], "Ir_at_the_top": {"height_A": -2.6, "neighbours_A": {"Be": [2.24], "Ir": [2.51, 2.59, 2.63, 2.8, 2.91, 3.01, 3.02]}, "next_atom_beyond_those_A": 3.41, "Voronoi_volume_A3": 17.7, "Bader_charge_e": -0.42}, "top_over_its_two_ends_eV": {"r²SCAN": [1.35, 1.64]}, "top_over_the_lowest_form_eV": {"r²SCAN": 2.2}}], "lowest_route_along_[-101]": {"hops_in_a_repeat": 23, "repeat_A": {"[-101]": 5.44, "[1-21]": 9.42}, "highest_hop": 5, "migration_barrier_eV": {"r²SCAN": 2.2, "PBEsol": 2.42, "RPBE": 2.05}}, "lowest_route_along_[1-21]": {"hops_in_a_repeat": 23, "repeat_A": {"[-101]": 5.44, "[1-21]": 9.42}, "highest_hop": 5, "migration_barrier_eV": {"r²SCAN": 2.2, "PBEsol": 2.42, "RPBE": 2.05}}}, {"defect": "Be as an interstitial, or on a site beside an interstitial Ir atom", "searched": {"PET-MAD": {"starts": 256, "forms": 37, "paths": 589}, "r²SCAN": {"forms": 5, "paths": 5, "further_tops_looked_at": 2}}, "forms": [{"form": "A", "Be": {"height_A": -2.15, "neighbours_A": {"Ir": [2.1, 2.11, 2.11, 2.13, 2.13, 2.14]}, "next_atom_beyond_those_A": 3.27, "Voronoi_volume_A3": 9.6, "from_the_nearest_Ir_site_A": 1.88, "Bader_charge_e": 1.58}, "over_the_lowest_form_eV": {"r²SCAN": 0.0}}, {"form": "B", "Be": {"height_A": -2.16, "neighbours_A": {"Ir": [2.08, 2.11, 2.13, 2.14, 2.15, 2.15]}, "next_atom_beyond_those_A": 3.2, "Voronoi_volume_A3": 9.6, "from_the_nearest_Ir_site_A": 1.89, "Bader_charge_e": 1.58}, "over_the_lowest_form_eV": {"r²SCAN": 0.05}}, {"form": "C", "Be": {"height_A": -2.17, "neighbours_A": {"Ir": [2.11, 2.11, 2.12, 2.13, 2.13, 2.13]}, "next_atom_beyond_those_A": 3.33, "Voronoi_volume_A3": 9.6, "from_the_nearest_Ir_site_A": 1.92, "Bader_charge_e": 1.58}, "over_the_lowest_form_eV": {"r²SCAN": 0.07}}], "lowest_form_over_the_lowest_state_of_Be_here_eV": {"r²SCAN": 1.57, "PBEsol": 1.64, "RPBE": 1.48}, "main_hops": [{"hop": 1, "between_forms": ["B", "one that isn't listed"], "atoms_that_move_A": [["Be", 2.79]], "Be_at_the_top": {"height_A": -2.09, "neighbours_A": {"Ir": [1.93, 1.93, 2.27, 2.33, 2.35, 2.35]}, "next_atom_beyond_those_A": 3.04, "Voronoi_volume_A3": 10.3, "Bader_charge_e": 1.59}, "top_over_the_lowest_form_eV": {"r²SCAN": 1.9}}, {"hop": 2, "between_forms": ["one that isn't listed", "A"], "atoms_that_move_A": [["Be", 2.63]], "Be_at_the_top": {"height_A": -2.09, "neighbours_A": {"Ir": [1.92, 1.92, 2.33, 2.34, 2.4, 2.4]}, "next_atom_beyond_those_A": 2.93, "Voronoi_volume_A3": 10.4, "Bader_charge_e": 1.6}, "top_over_the_lowest_form_eV": {"r²SCAN": 1.92}}, {"hop": 3, "between_forms": ["C", "B"], "atoms_that_move_A": [["Be", 2.73]], "Be_at_the_top": {"height_A": -2.05, "neighbours_A": {"Ir": [1.91, 1.92, 2.29, 2.29, 2.44, 2.44]}, "next_atom_beyond_those_A": 3.01, "Voronoi_volume_A3": 10.5, "Bader_charge_e": 1.59}, "top_over_its_two_ends_eV": {"r²SCAN": [1.88, 1.9]}, "top_over_the_lowest_form_eV": {"r²SCAN": 1.95}}], "lowest_route_along_[-101]": {"hops_in_a_repeat": 5, "repeat_A": {"[-101]": 5.44, "[1-21]": 9.42}, "highest_hop": 3, "migration_barrier_eV": {"r²SCAN": 1.95, "PBEsol": 1.93, "RPBE": 1.8}}, "lowest_route_along_[1-21]": {"hops_in_a_repeat": 5, "repeat_A": {"[-101]": 5.44, "[1-21]": 9.42}, "highest_hop": 3, "migration_barrier_eV": {"r²SCAN": 1.95, "PBEsol": 1.93, "RPBE": 1.8}}}], "result": {"in the perfect crystal": {"carried_in_r²SCAN_by": "Be in place of Ir, with one Ir vacancy", "activation_energy_eV": {"r²SCAN": 3.51, "PBEsol": 3.86, "RPBE": 3.29}}, "along [-101]": {"carried_in_r²SCAN_by": "Be as an interstitial, or on a site beside an interstitial Ir atom", "activation_energy_eV": {"r²SCAN": 3.52, "PBEsol": 3.57, "RPBE": 3.29}}, "along [1-21]": {"carried_in_r²SCAN_by": "Be as an interstitial, or on a site beside an interstitial Ir atom", "activation_energy_eV": {"r²SCAN": 3.52, "PBEsol": 3.57, "RPBE": 3.29}}, "segregation_energy_eV_negative_if_bound": {"r²SCAN": -0.16, "PBEsol": -0.15, "RPBE": -0.16}, "easiest_top_over_the_lowest_state_in_the_perfect_crystal_eV": {"r²SCAN": 3.36, "PBEsol": 3.42, "RPBE": 3.12}, "easiest_direction_less_the_perfect_crystal_eV": {"r²SCAN": 0.0, "PBEsol": -0.29, "RPBE": -0.01}, "agreement": "In PBEsol the activation energy is lower along the interface. In r²SCAN and RPBE the difference is within 0.05 eV of zero. They span 0.29 eV, or 100% of the largest.", "with_the_segregation_energy_counted": {"about": "That difference plus the segregation energy is the change in the activation energy of the flux of Be, while it's dilute and in equilibrium with the perfect crystal. A strongly bound one soon fills its sites, and then gains less.", "easiest_direction_less_the_perfect_crystal_eV": {"r²SCAN": -0.16, "PBEsol": -0.44, "RPBE": -0.17}, "agreement": "The methods agree on the sign. In r²SCAN, PBEsol and RPBE that flux has a lower activation energy along the interface. They span 0.28 eV, or 64% of the largest."}, "log10_rates": {"about": "The common logarithm of (kT/h) exp(−E/kT), per second, with that activation energy as E. The prefactor is assumed, and entropies and correlation are left out, so it may be off by a few powers of ten.", "at_100_C": {"easiest direction": {"r²SCAN": -34.7, "PBEsol": -35.3, "RPBE": -31.5, "spread": 3.8}, "perfect crystal": {"r²SCAN": -34.5, "PBEsol": -39.2, "RPBE": -31.5, "spread": 7.7}}, "at_400_C": {"easiest direction": {"r²SCAN": -13.2, "PBEsol": -13.6, "RPBE": -11.5, "spread": 2.1}, "perfect crystal": {"r²SCAN": -13.1, "PBEsol": -15.8, "RPBE": -11.5, "spread": 4.3}}}}, "structures": {"of": "Be as an interstitial, or on a site beside an interstitial Ir atom, at the interface, relaxed in r²SCAN", "cell_A": [[10.8748, 0.0, 0.0], [-5.4374, 9.4178, 0.0], [5.4374, -3.1393, 22.7769]], "interface_at_z_A": 11.39, "symbols": "N N N N N N N N N N N N N Ti Ti Ti Ti Ti Ti Ti Ti Ti Ti Ti Ti Ti Ir Ir Ir Ir Ir Ir Ir Ir Ir Ir Ir Ir Ir Ir Ir Ir Ti Ti Ti Ti Ti Ti Ti Ti Ti Ti Ti Ti Ti N N N N N N N N N N N N N Ti Ti Ti Ti Ti Ti Ti Ti Ti Ti Ti Ti Ti N N N N N N N N N N N N N Ti Ti Ti Ti Ti Ti Ti Ti Ti Ti Ti Ti Ti Ir Ir Ir Ir Ir Ir Ir Ir Ir Ir Ir Ir Ir Ir Ir Ir Ir Ir Ir Ir Ir Ir Ir Ir Ir Ir Ir Ir Ir Ir Ir Ir Ir Ir Ir Ir Ir Ir Ir Ir Ir Ir Ir Ir Ir Ir Ir Ir Ir Ir Ir Ir Ir Ir Ir Ir Ir Ir Ir Ir Ir Ir Ir Ir Ir Ir Ir Ir Ir Ir Ir Ir Ir Ir Ir Ir Ir Ir Ir Ir Be", "lowest_form_A": [[10.06, 3.41, 18.51], [12.15, 1.18, 18.54], [2.07, 4.09, 18.52], [14.24, -1.0, 18.51], [4.22, 1.89, 18.58], [4.96, 4.81, 18.58], [-0.0, 6.28, 18.48], [6.3, -0.26, 18.52], [7.12, 2.71, 18.58], [7.94, 5.58, 18.52], [8.32, -2.42, 18.51], [9.21, 0.51, 18.54], [11.26, -1.7, 18.54], [8.82, 2.23, 19.69], [10.87, -0.0, 19.68], [11.68, 2.86, 19.7], [12.95, -2.13, 19.7], [2.96, 0.66, 19.69], [3.66, 3.53, 19.69], [9.62, 5.13, 19.69], [5.07, -1.48, 19.69], [5.98, 1.4, 19.69], [6.66, 4.48, 19.69], [1.62, 5.77, 19.69], [8.0, -0.73, 19.7], [4.53, 6.53, 19.69], [-0.0, 6.28, 21.84], [4.01, -0.76, 21.88], [2.68, 1.65, 21.89], [1.41, 3.98, 21.88], [2.77, 6.32, 21.88], [6.72, -0.77, 21.88], [5.36, 1.6, 22.01], [4.14, 3.97, 22.01], [5.53, 6.27, 21.89], [9.54, -0.8, 21.83], [8.1, 1.49, 21.89], [6.81, 3.85, 22.01], [8.18, 6.21, 21.88], [12.23, -0.75, 21.83], [10.84, 1.55, 21.83], [9.53, 3.86, 21.88], [7.47, 7.22, 12.55], [9.62, 4.94, 12.48], [4.88, -1.41, 12.5], [0.89, 2.89, 12.5], [1.77, 5.87, 12.52], [7.91, -0.67, 12.5], [2.87, 0.74, 12.49], [3.8, 3.64, 12.55], [4.64, 6.57, 12.54], [10.86, 0.01, 12.51], [5.8, 1.45, 12.56], [6.68, 4.27, 12.56], [8.78, 2.12, 12.48], [-1.7, 6.71, 13.62], [0.45, 4.6, 13.61], [1.21, 7.52, 13.62], [2.53, 2.41, 13.7], [3.36, 5.33, 13.71], [9.59, -1.18, 13.66], [4.56, 0.24, 13.69], [5.42, 3.13, 13.75], [6.25, 6.0, 13.72], [12.52, -0.5, 13.67], [7.51, 0.99, 13.69], [8.36, 3.83, 13.68], [10.48, 1.7, 13.65], [7.94, 5.54, 14.87], [10.05, 3.37, 14.85], [-0.01, 6.28, 14.81], [12.14, 1.2, 14.87], [2.09, 4.11, 14.86], [2.92, 7.02, 14.87], [3.33, -0.97, 14.87], [4.18, 1.92, 14.89], [5.0, 4.83, 14.9], [11.27, -1.69, 14.9], [6.26, -0.24, 14.86], [7.11, 2.66, 14.89], [9.19, 0.5, 14.87], [9.62, 5.07, 16.08], [11.72, 2.9, 16.09], [1.66, 5.8, 16.08], [2.92, 0.71, 16.11], [3.76, 3.61, 16.13], [4.58, 6.52, 16.12], [5.01, -1.46, 16.08], [5.85, 1.45, 16.13], [6.68, 4.34, 16.13], [12.95, -2.18, 16.1], [7.94, -0.71, 16.1], [8.79, 2.18, 16.11], [10.87, 0.0, 16.1], [8.36, 3.88, 17.35], [10.47, 1.7, 17.32], [0.42, 4.59, 17.33], [12.54, -0.5, 17.32], [2.5, 2.4, 17.34], [3.33, 5.31, 17.35], [9.2, 6.75, 17.33], [4.61, 0.23, 17.35], [5.44, 3.14, 17.39], [6.26, 6.04, 17.34], [6.68, -1.93, 17.33], [7.54, 0.98, 17.34], [9.6, -1.2, 17.32], [-4.07, 8.66, 1.37], [-0.02, 1.56, 1.37], [-1.4, 3.92, 1.4], [-2.72, 6.32, 1.39], [-1.33, 8.67, 1.39], [2.71, 1.57, 1.36], [1.32, 3.9, 1.39], [0.0, 6.28, 1.43], [1.4, 8.61, 1.39], [5.46, 1.57, 1.36], [4.07, 3.9, 1.36], [2.74, 6.24, 1.4], [4.1, 8.62, 1.37], [8.16, 1.55, 1.36], [6.78, 3.94, 1.36], [5.45, 6.29, 1.36], [-2.71, 7.87, 3.58], [1.36, 0.79, 3.58], [-0.01, 3.13, 3.59], [-1.36, 5.49, 3.59], [0.02, 7.85, 3.6], [4.08, 0.79, 3.58], [2.72, 3.13, 3.58], [1.37, 5.48, 3.59], [2.74, 7.84, 3.58], [6.81, 0.78, 3.58], [5.44, 3.13, 3.57], [4.09, 5.48, 3.58], [5.45, 7.85, 3.57], [9.52, 0.77, 3.58], [8.15, 3.13, 3.58], [6.8, 5.49, 3.57], [-1.35, 7.08, 5.78], [2.73, 0.0, 5.8], [1.36, 2.33, 5.8], [0.0, 4.7, 5.79], [1.38, 7.06, 5.78], [5.46, 0.0, 5.8], [4.1, 2.34, 5.8], [2.72, 4.69, 5.79], [4.08, 7.06, 5.78], [8.18, 0.0, 5.8], [6.8, 2.34, 5.78], [5.44, 4.71, 5.78], [6.81, 7.08, 5.77], [10.88, 0.0, 5.8], [9.52, 2.35, 5.8], [8.15, 4.73, 5.78], [0.02, 6.28, 7.95], [4.12, -0.76, 8.01], [2.74, 1.56, 8.04], [1.35, 3.88, 8.0], [2.72, 6.24, 7.99], [6.85, -0.78, 8.0], [5.47, 1.57, 8.02], [4.0, 3.86, 7.96], [5.46, 6.4, 7.93], [9.53, -0.8, 8.04], [8.16, 1.57, 8.03], [6.88, 3.88, 7.92], [8.16, 6.32, 7.99], [12.26, -0.76, 8.04], [10.86, 1.56, 8.03], [9.5, 3.94, 7.99], [1.31, 5.44, 10.16], [0.08, 7.81, 10.17], [4.16, 0.75, 10.3], [2.67, 3.06, 10.32], [3.91, 5.42, 10.5], [2.77, 7.77, 10.29], [6.86, 0.77, 10.33], [6.94, 5.61, 10.52], [5.47, 7.85, 10.35], [9.52, 0.74, 10.36], [8.15, 3.2, 10.28], [-1.34, 5.55, 10.14], [-2.65, 7.91, 10.31], [1.33, 0.78, 10.36], [-0.08, 3.14, 10.29], [5.44, 3.04, 10.51], [5.47, 4.75, 9.23]], "top_of_the_easiest_route_A": [[10.06, 3.41, 18.51], [12.15, 1.18, 18.54], [2.07, 4.09, 18.52], [14.24, -1.0, 18.51], [4.22, 1.89, 18.58], [4.96, 4.81, 18.58], [-0.0, 6.28, 18.48], [6.3, -0.26, 18.52], [7.12, 2.71, 18.58], [7.94, 5.58, 18.52], [8.32, -2.42, 18.51], [9.21, 0.51, 18.54], [11.26, -1.7, 18.54], [8.82, 2.23, 19.69], [10.87, -0.0, 19.68], [11.68, 2.86, 19.7], [12.95, -2.13, 19.7], [2.96, 0.66, 19.69], [3.66, 3.53, 19.69], [9.62, 5.13, 19.69], [5.07, -1.48, 19.69], [5.98, 1.4, 19.69], [6.66, 4.48, 19.69], [1.62, 5.77, 19.69], [8.0, -0.73, 19.7], [4.53, 6.53, 19.69], [-0.0, 6.28, 21.84], [4.01, -0.76, 21.88], [2.68, 1.65, 21.89], [1.41, 3.98, 21.88], [2.77, 6.32, 21.88], [6.72, -0.77, 21.88], [5.36, 1.6, 22.01], [4.14, 3.97, 22.01], [5.53, 6.27, 21.89], [9.54, -0.8, 21.83], [8.1, 1.49, 21.89], [6.81, 3.85, 22.01], [8.18, 6.21, 21.88], [12.23, -0.75, 21.83], [10.84, 1.55, 21.83], [9.53, 3.86, 21.88], [7.47, 7.21, 12.53], [9.63, 4.95, 12.49], [4.88, -1.41, 12.51], [0.86, 2.93, 12.62], [1.77, 5.88, 12.5], [7.91, -0.66, 12.5], [2.91, 0.7, 12.64], [3.82, 3.65, 12.51], [4.62, 6.56, 12.52], [10.86, -0.0, 12.6], [5.8, 1.49, 12.51], [6.68, 4.3, 12.49], [8.79, 2.14, 12.49], [-1.69, 6.71, 13.63], [0.46, 4.64, 13.65], [1.22, 7.52, 13.62], [2.55, 2.43, 13.72], [3.36, 5.33, 13.68], [9.57, -1.18, 13.68], [4.61, 0.25, 13.71], [5.44, 3.14, 13.71], [6.24, 6.01, 13.69], [12.53, -0.52, 13.72], [7.51, 1.0, 13.69], [8.35, 3.85, 13.68], [10.46, 1.71, 13.71], [7.93, 5.54, 14.86], [10.03, 3.39, 14.89], [-0.01, 6.28, 14.82], [12.13, 1.21, 14.93], [2.11, 4.12, 14.88], [2.92, 7.02, 14.87], [3.33, -0.99, 14.9], [4.2, 1.93, 14.9], [5.01, 4.83, 14.87], [11.27, -1.7, 14.91], [6.26, -0.23, 14.85], [7.11, 2.68, 14.87], [9.19, 0.51, 14.9], [9.62, 5.08, 16.09], [11.72, 2.91, 16.11], [1.66, 5.81, 16.09], [2.94, 0.71, 16.13], [3.77, 3.62, 16.13], [4.58, 6.52, 16.11], [5.02, -1.45, 16.09], [5.86, 1.46, 16.12], [6.68, 4.35, 16.12], [12.95, -2.19, 16.11], [7.94, -0.71, 16.1], [8.78, 2.19, 16.11], [10.86, -0.0, 16.12], [8.36, 3.88, 17.35], [10.47, 1.7, 17.33], [0.43, 4.59, 17.33], [12.54, -0.5, 17.33], [2.51, 2.4, 17.35], [3.33, 5.31, 17.35], [9.2, 6.75, 17.34], [4.61, 0.23, 17.35], [5.44, 3.14, 17.38], [6.25, 6.04, 17.34], [6.68, -1.93, 17.33], [7.54, 0.98, 17.34], [9.6, -1.2, 17.33], [-4.08, 8.66, 1.36], [-0.02, 1.56, 1.37], [-1.4, 3.92, 1.4], [-2.72, 6.32, 1.38], [-1.34, 8.67, 1.39], [2.71, 1.57, 1.36], [1.32, 3.9, 1.39], [0.0, 6.28, 1.43], [1.4, 8.61, 1.39], [5.47, 1.57, 1.35], [4.07, 3.9, 1.36], [2.74, 6.24, 1.4], [4.1, 8.62, 1.36], [8.16, 1.55, 1.34], [6.78, 3.92, 1.35], [5.44, 6.28, 1.35], [-2.71, 7.86, 3.56], [1.36, 0.8, 3.56], [-0.02, 3.13, 3.59], [-1.36, 5.49, 3.6], [0.01, 7.86, 3.59], [4.09, 0.8, 3.56], [2.72, 3.14, 3.59], [1.36, 5.48, 3.6], [2.74, 7.83, 3.58], [6.8, 0.78, 3.59], [5.44, 3.12, 3.58], [4.08, 5.47, 3.58], [5.44, 7.84, 3.55], [9.51, 0.77, 3.56], [8.15, 3.12, 3.59], [6.8, 5.45, 3.53], [-1.36, 7.07, 5.77], [2.74, 0.01, 5.73], [1.36, 2.33, 5.81], [-0.0, 4.7, 5.79], [1.38, 7.06, 5.79], [5.46, 0.01, 5.8], [4.08, 2.34, 5.81], [2.72, 4.68, 5.8], [4.08, 7.05, 5.79], [8.18, 0.0, 5.8], [6.8, 2.35, 5.82], [5.43, 4.68, 5.79], [6.79, 6.96, 5.64], [10.87, -0.01, 5.74], [9.52, 2.34, 5.8], [8.15, 4.69, 5.79], [-0.0, 6.3, 7.95], [4.1, -0.75, 7.99], [2.71, 1.58, 8.05], [1.33, 3.91, 8.0], [2.74, 6.26, 7.99], [6.85, -0.77, 8.0], [5.45, 1.58, 8.04], [4.07, 3.9, 8.02], [5.43, 6.24, 7.99], [9.55, -0.8, 8.02], [8.17, 1.58, 8.05], [6.78, 3.93, 8.02], [8.14, 6.27, 7.95], [12.26, -0.95, 7.69], [10.88, 1.57, 8.06], [9.49, 3.94, 8.01], [1.3, 5.54, 10.15], [0.05, 7.89, 10.16], [4.12, 0.85, 10.36], [2.72, 3.28, 10.29], [4.08, 5.54, 10.28], [2.76, 7.83, 10.28], [6.86, 0.81, 10.32], [5.44, 3.19, 10.35], [6.8, 5.63, 10.3], [5.47, 7.92, 10.47], [9.52, 0.82, 10.36], [8.13, 3.26, 10.31], [-1.38, 5.64, 10.15], [-2.64, 7.97, 10.39], [1.32, 1.22, 10.83], [-0.12, 3.28, 10.35], [12.24, 0.0, 9.34]]}, "notes_on_the_results": {"doubts": ["For Be in place of Ir, with one Ir vacancy, at the interface: the host can rebuild around it into a structure that is 0.89 eV lower in r²SCAN, at the relaxations' settings. That was set aside, so its forms here are only metastable, and a route through rebuilt ones might have a lower top."]}, "run_times": ["search for forms and paths on the learned potential PET-MAD, 20 runs (107 to 188 atoms): 2 to 1,179 s each on 8 vCPUs (AMD EPYC, Intel Xeon).", "search for forms and paths on the learned potential PET-MAD, 2 runs (186 to 188 atoms): 5,363 to 6,005 s each on 16 vCPUs (AMD EPYC).", "force constants on the learned potential PET-MAD, from which DFT's optimiser starts, 19 runs (186 to 188 atoms): 63 to 336 s each on 8 vCPUs (AMD EPYC, Intel Xeon).", "r²SCAN relaxations of forms, paths and saddles in the DFT code, 22 runs (186 to 188 atoms): 20 to 157 s each on one H100.", "r²SCAN single point, with a search for lower electronic states, in the DFT code, 26 runs (107 to 188 atoms): 40 to 131 s each on one H100.", "PBEsol stresses of the perfect crystal, for its lattice, in the DFT code (1 atoms): 5 s on 16 vCPUs (AMD EPYC).", "PBEsol single point, with a search for lower electronic states, in the DFT code, 13 runs (107 to 188 atoms): 22 to 71 s each on one H100.", "RPBE stresses of the perfect crystal, for its lattice, in the DFT code (1 atoms): 5 s on 16 vCPUs (AMD EPYC).", "RPBE single point, with a search for lower electronic states, in the DFT code, 13 runs (107 to 188 atoms): 22 to 86 s each on one H100.", "r²SCAN single point, with a search for lower electronic states, in the DFT code, 2 runs (108 to 187 atoms): 49 to 126 s each on one H200.", "PBEsol single point, with a search for lower electronic states, in the DFT code, 2 runs (108 to 187 atoms): 20 to 70 s each on one H200.", "RPBE single point, with a search for lower electronic states, in the DFT code, 2 runs (108 to 187 atoms): 27 to 78 s each on one H200.", "r²SCAN relaxations of forms, paths and saddles in the DFT code, 6 runs (107 to 108 atoms): 399 to 1,130 s each on 8 vCPUs (AMD EPYC 9755)."]}